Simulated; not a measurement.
{"formula": "MgPtCuZn", "space_group": "I-4m2", "property": "relaxed structure and formation energy", "method": {"name": "r²SCAN", "program": "our DFT code", "known_error": "On alloys and other crystals with few anions or none in our tests, it missed measured formation enthalpies by 0.05 eV per atom and volumes by 1.5% on average. Its competing phases and elements may have used any of our builds. Put on one zero, their energies agreed within 0.13 meV per atom in nine of ten, but about one magnetic run in fifty ended in another state."}, "notes": ["A learned potential took the relaxation's first steps, and DFT finished it. No distortion of lower symmetry was looked for, except any that an order of spins or orbitals brings, so the crystal may be unstable against one.", "The values with spin–orbit coupling rest on a further run, with no atom moved. All the others leave it out. In our tests on six compounds, our DFT code and VASP differed by 0.01 eV per atom on average in the coupling's effect on the formation energy.", "The hull is built from a list of measured and predicted phases of these elements, in the same method. Most of those were relaxed by a learned potential and then loosely by DFT, which in a few left the potential's cell as it was.", "In our tests the cohesive energies of 22 transition metals missed by 0.4 eV per atom on average, and a compound carries its elements' errors in proportion.", "The states at the Fermi level are averaged over about 0.1 eV.", "The formation energy is relative to hcp Mg, fcc Pt, fcc Cu and hcp Zn.", "Our list of phases has no other structure of this formula, so none was compared."], "structure": {"cell": {"a": 3.928, "c": 7.365}, "sites": [["Mg", "2a", 0, 0, 0], ["Pt", "2c", 0, 0.5, 0.25], ["Cu", "2d", 0, 0.5, 0.75], ["Zn", "2b", 0, 0, 0.5]], "relaxed_in": "r²SCAN", "before_relaxation": {"source": "a calculated one from the Alexandria database", "space_group": "I-4m2", "cell": {"a": 4.055, "c": 7.161}, "sites": [["Mg", "2a", 0, 0, 0], ["Pt", "2c", 0, 0.5, 0.25], ["Cu", "2d", 0, 0.5, 0.75], ["Zn", "2b", 0, 0, 0.5]]}}, "values": {"formation_energy_eV_per_atom": -0.463, "energy_above_hull_meV_per_atom": 55, "cohesive_energy_eV_per_atom": 3.65, "band_gap_eV": 0.0, "states_at_fermi_level_per_eV_per_atom": 0.32, "unenhanced_sommerfeld_coefficient_mJ_per_K2_per_mol_of_atoms": 0.75, "density_g_per_cm3": 10.18, "volume_Å3_per_atom": 14.2, "magnetic_order": "none", "formation_energy_with_spin_orbit_eV_per_atom": -0.446, "band_gap_with_spin_orbit_eV": 0.0, "states_at_fermi_level_with_spin_orbit_per_eV_per_atom": 0.31, "dimensions_of_bonding": 3, "is_polar": false, "nearest_neighbours_Å": {"Mg–Cu": 2.69, "Mg–Pt": 2.69, "Pt–Zn": 2.69}, "neighbours": {"Mg": "4 Pt at 2.69 Å, 4 Cu at 2.69 Å and 4 Zn at 2.78 Å [cuboctahedron]", "Pt": "4 Mg at 2.69 Å, 4 Zn at 2.69 Å and 4 Cu at 2.78 Å [cuboctahedron]", "Cu": "4 Mg at 2.69 Å, 4 Zn at 2.69 Å and 4 Pt at 2.78 Å [cuboctahedron]", "Zn": "4 Pt at 2.69 Å, 4 Cu at 2.69 Å and 4 Mg at 2.78 Å [cuboctahedron]"}, "shortest_distances_of_other_pairs_Å": {"Mg–Mg": 3.93, "Pt–Pt": 3.93, "Cu–Cu": 3.93, "Zn–Zn": 3.93}, "lowest_mixture_of_other_formulas": [{"formula": "Mg2Pt2Zn", "space_group": "Immm", "share_of_atoms": 0.417, "formation_energy_eV_per_atom": -0.775, "structure_is_from": "Alexandria"}, {"formula": "Cu3Zn", "space_group": "Pm-3m", "share_of_atoms": 0.333, "formation_energy_eV_per_atom": -0.076, "structure_is_by_analogy": true}, {"formula": "MgPtZn", "space_group": "Imma", "share_of_atoms": 0.25, "formation_energy_eV_per_atom": -0.683, "structure_is_by_analogy": true}], "energy_above_that_mixture_meV_per_atom": 55}, "notes_on_the_results": {"notes": ["No lower state came from starting with parallel spins."]}, "run_times": {"relaxation_and_ground_state": ["The learned potential PET-MAD, first guess at the structure, which DFT may not use (4 atoms): 14 s on 4 vCPUs (AMD EPYC).", "Our DFT code, r²SCAN single point, 4 runs (4 atoms): from 7 s (144 k-points, spin-polarised) to 11 s (600 k-points, spin-polarised, light settings) on 4 vCPUs (AMD EPYC), summing to 34 s.", "Our DFT code, r²SCAN relaxation (4 atoms, 800 k-points, 6 steps): 9 s on 4 vCPUs (AMD EPYC).", "Our DFT code, r²SCAN relaxation (4 atoms, 3,888 k-points, 6 steps): 15 s on 16 vCPUs (AMD EPYC).", "Our DFT code, r²SCAN single point with band energies (4 atoms, 800 k-points, bands at 301 k-points): 14 s on 4 vCPUs (AMD EPYC).", "Our DFT code, r²SCAN single point with density of states (4 atoms, 15×15×15 k-mesh): 20 s on 4 vCPUs (AMD EPYC).", "Our DFT code, r²SCAN+SOC single point with density of states (4 atoms, 15×15×15 k-mesh): 28 s on 16 vCPUs (AMD EPYC).", "Together these used 18 vCPU-minutes."]}}